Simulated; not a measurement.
{"formula": "Mg8Ag2Ga", "space_group": "Immm", "property": "Bader charges", "method": {"name": "r²SCAN, with Bader's analysis of the density", "program": "our DFT code", "known_error": "In our tests on over 100 crystals, our DFT code's and VASP's mean charges of an element differed by 0.01 e in the median, and by about 0.3 e at most, in perchlorates, where our DFT code's match a calculation with all the electrons."}, "notes": ["Sites are numbered by element in the order of the structure's list, and are given only where an element's atoms differ by 0.05 e or more.", "A Bader charge is not an oxidation state: in a salt it's usually smaller, and in an alloy it also counts how the atoms share the space.", "Our own script averages the atoms' charges, and gives any maximum of the density on a bond between two like atoms of a non-metal or metalloid to those atoms.", "Electrons between the atoms, as in an electride, count as an atom's unless the density has a maximum there."], "caution": "The crystal's structure or ground state is in some doubt; see the notes after the results.", "structure": {"cell": {"a": 4.659, "b": 6.816, "c": 13.998}, "sites": [["Mg", "4g", 0, 0.2805, 0], ["Mg", "4i", 0, 0, 0.1677], ["Mg", "8l", 0, 0.2305, 0.3459], ["Ag", "4j", 0.5, 0, 0.32], ["Ga", "2b", 0, 0.5, 0.5]], "relaxed_in": "r²SCAN", "starting_structure": "a calculated one from the Alexandria database"}, "values": {"mean_charges_e": {"Mg": 1.39, "Ag": -3.91, "Ga": -3.29}, "charges_of_unlike_sites_e": {"Mg1": 1.38, "Mg2": 1.3, "Mg3": 1.43}, "mean_basin_volumes_Å3": {"Mg": 8.3, "Ag": 53.3, "Ga": 49.3}}, "ground_state": {"method": "r²SCAN", "program": "our DFT code", "energy_above_hull_meV_per_atom": 27, "magnetic_order": "none"}, "notes_on_the_results": {"notes": ["The remaining notes are on the crystal's structure and ground state.", "The crystal's relaxation moved far from the starting structure.", "The crystal's relaxation began in space group C2/m with 11 atoms in the primitive cell, and ended within 0.03 Å of the higher symmetry of space group Immm."]}, "run_times": {"this_property": ["Our DFT code, r²SCAN single point with Bader charges (11 atoms, 384 k-points): 18 s on 16 vCPUs (AMD EPYC)."]}}